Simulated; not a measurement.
{"formula": "Sr2AlGeP", "space_group": "P2_1/m", "property": "point defect", "of": {"defect": "Li on Sr's site", "site": ["Sr", "2e", 0.176, 0.25, 0.4004]}, "method": {"name": "r²SCAN+rVV10 supercell at one k-point, searched from several starting structures in PBEsol, corrected for its size, and set against HSE06's band edges", "program": "VASP 6.6.1, with our DFT code for the band edges and the permittivity, and pydefect 0.10.1 for the correction", "known_error": "Twenty-four acceptors' levels were 0.26 eV from measured ones on average, and mostly too deep; formation energies were 0.5 eV off for Schottky and Frenkel pairs, nearly all in halides, and a like calculation of neutral oxygen vacancies was 0.8 eV off."}, "notes": ["Charges from +1 to −1 were calculated, in a supercell of 50 atoms whose images lie 10.9 Å apart. There, at one mean-value k-point, away from Γ, VASP relaxed eleven defect structures with PBEsol, and then, with r²SCAN+rVV10, the best at each charge that the defect held. A relaxation stops, often at its first step in the second functional, once it is predicted to gain under 4 meV more in the first or 8 meV in the second, and that gain is counted. One that runs out of steps may have up to 50 meV left. The size correction (after Kumagai and Oba) uses a static permittivity of 17 to 22 by axis. Of two sites it is on the one that is lowest at a charge of −1, by 0.03 eV in PBEsol. Its other charges were started only there, and on another site its levels may differ.", "Only the nearest neighbours are listed, so longer bonds may be left out."], "caution": "Some of these results are doubtful; see the notes after them.", "values": {"host_band_gap_eV": 0.68, "stable_charges": [0, -1], "transition_levels": [{"charges": "0/-1", "above_valence_band_eV": 0.01, "below_conduction_band_eV": 0.68, "kind": "shallow acceptor"}], "formation_energy_with_fermi_level_at_valence_band_top_eV": {"+1": 2.36, "0": 1.96, "-1": 1.97}, "formation_energy_with_fermi_level_in_mid_gap_eV": 1.63, "growth_for_these_energies": {"favours_the_defect": "most", "chemical_potentials_from_elements_at_0_K_eV": {"Li": -0.68, "Sr": -0.89}, "in_equilibrium_with": ["the phases into which the crystal would decompose, in its place", "solid Sr₃Al₂Ge₄ from the Materials Project", "solid SrGe from the Materials Project", "solid SrAlGe (structure by analogy)", "solid LiSr₂AlGe₂ from Alexandria"]}}, "structure": {"cell": {"a": 7.521, "b": 4.246, "c": 9.296, "beta": 107.16}, "sites": [["Sr", "2e", 0.176, 0.25, 0.4004], ["Sr", "2e", 0.2295, 0.25, 0.9625], ["Al", "2e", 0.5078, 0.25, 0.7311], ["Ge", "2e", 0.6812, 0.25, 0.3031], ["P", "2e", 0.8235, 0.25, 0.8238]], "relaxed_in": "r²SCAN+rVV10", "starting_structure": "a calculated one from the Alexandria database"}, "ground_state": {"method": "r²SCAN+rVV10", "program": "our DFT code", "energy_above_hull_meV_per_atom": 47, "magnetic_order": "none"}, "notes_on_the_results": {"notes": ["Aligned by the mean electrostatic potential, HSE06's valence-band top lies 0.20 eV below r²SCAN+rVV10's, and its conduction-band bottom 0.09 eV above r²SCAN+rVV10's, whose gap is 0.40 eV with the supercell's settings. Unless it is said below, a deep level stays put while those edges move, so its depth changes by that edge's shift.", "The level (0/−1) is shallow: no deeper state of its hole was found by a search that began in PBEsol, and a hydrogen-like model with a calculated band mass of 0.25 free-electron masses binds it by under 0.01 eV. No positive state was found to be stable in the gap (though the crossing (+1/−1) lies only 0.20 eV inside the valence band).", "At a charge of −1, it has 2 P at 2.55 Å and 1 Al at 3.50 Å, where Sr had 2 P at 2.98 Å, 1 Al at 3.34 Å and 3 Ge at 3.39 to 3.56 Å (of which 3 Ge are now 3.80 to 3.94 Å away), and lies 0.6 Å off the site.", "At a charge of +1 it or the atoms near it can rearrange, but the best such structure that was found misses being stable by 0.40 eV where it comes nearest: it has 2 P at 2.60 Å, 1 Al at 2.93 Å and 3 Ge at 3.01 to 3.75 Å, where Sr had 2 P at 2.98 Å, 1 Al at 3.34 Å and 3 Ge at 3.39 to 3.56 Å, and lies 0.6 Å off the site, and 2 P atoms have moved 1.0 to 1.1 Å towards the defect's site, and two P have formed a bond of 2.28 Å.", "These energies put the crystal 47 meV per atom above its competing phases of other formulas, so it is taken as level with them, which narrows the chemical potentials' range or fixes them.", "The remaining notes are on the crystal's structure and ground state.", "In r²SCAN+rVV10, a gap as narrow as this crystal's is often half the real one, or less."]}, "run_times": {"this_property": ["Our DFT code, r²SCAN single point, 2 runs (10 atoms): 9 s (36 k-points) and 24 s (144 k-points) on 4 vCPUs (AMD EPYC).", "Our DFT code, r²SCAN single point with band energies (10 atoms, 84 k-points, bands at 142 k-points): 16 s on 16 vCPUs (AMD EPYC).", "Our DFT code, r²SCAN single point with band energies, 3 runs (10 atoms, 84 k-points): from 18 s to 19 s (both of those: bands at 30 k-points) on 4 vCPUs (AMD EPYC), summing to 55 s.", "Our DFT code, HSE06 single point with band energies (10 atoms, 48 k-points, bands at 4 k-points): 1.9 min on 16 vCPUs (Intel Xeon).", "Our DFT code, r²SCAN single point with band energies (10 atoms, 72 k-points, bands at 4 k-points): 12 s on 4 vCPUs (Intel Xeon).", "Our DFT code, r²SCAN DFPT Γ-point phonons, permittivity and Born charges with their ground state (10 atoms, 84 k-points, 360-point k-mesh for the density and further k-points of its own for the field's response): 4.4 min on 16 vCPUs (Intel Xeon).", "pydefect, finite-size charge corrections, 13 runs: 1 to 3 s each on 4 vCPUs, summing to 30 s.", "Its runs, timed or not, include those on the perfect crystal, and any on an element, but not those behind its hull of competing phases."]}}